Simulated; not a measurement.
{"formula": "SrGaAlS4", "space_group": "P4/nbm", "property": "band gap under pressure", "method": {"name": "r²SCAN, from cells of slightly less and more volume with the shape and atoms relaxed, at 0 K", "program": "dft", "known_error": "In our tests of r²SCAN on nine mostly stiff crystals without moments, the gap's dE/d ln V was on average 1.0 eV from the measured one and its dE/dP 7 meV per GPa, though a soft crystal's error per GPa can be many times that."}, "notes": ["The remaining notes are on the crystal's structure and ground state.", "The gap in r²SCAN is typically 20 to 30% too narrow, by our tests."], "caution": "Some of these results are doubtful; see the notes after them.", "structure": {"origin_choice": 2, "cell": {"a": 7.487, "c": 5.948}, "sites": [["Sr", "2a", 0.25, 0.25, 0], ["Ga", "2d", 0.75, 0.25, 0.5], ["Al", "2c", 0.75, 0.25, 0], ["S", "8m", 0.0873, 0.9127, 0.2445]], "relaxed_in": "r²SCAN", "starting_structure": "a calculated one, made by putting other elements into a structure from the Materials Project or the Crystallography Open Database and relaxing it with the learned potential PET-OMat"}, "values": {"gap_slope_with_pressure_meV_per_GPa": -4.0, "gap_slope_with_log_volume_eV": 0.15, "least_direct_gap_slope_with_log_volume_eV": -0.42, "hydrostatic_bulk_modulus_GPa": 37.5}, "ground_state": {"method": "r²SCAN", "program": "dft", "energy_above_hull_meV_per_atom": 21, "band_gap_eV": 3.11, "magnetic_order": "none"}, "notes_on_the_results": {"notes": ["With 2% less and more volume (steps of 0.02 in ln V), and the shape and atoms relaxed, the pressure changes by +0.78 and −0.71 GPa, which is a bulk modulus of 37.5 GPa. Each 1% of volume changes a by 0.41% and c by 0.18%.", "The r²SCAN gap changes by −3 meV when squeezed and by +3 meV when stretched, so dE/d ln V is 0.15 eV and dE/dP is −4.0 meV per GPa.", "The least direct gap changes by +9 meV when squeezed and by −8 meV when stretched, so its dE/d ln V is −0.42 eV and its dE/dP is 11.3 meV per GPa.", "A slope of under 1 eV in the volume is within the method's error, so even its sign is unsure."]}, "run_times": {"this_property": ["r²SCAN relaxation in a fixed cell, 5 runs (14 atoms, 175 k-points): from 8 s (2 steps) to 14 s (3 steps) on 16 vCPUs (AMD EPYC), summing to 52 s.", "r²SCAN single point with band energies, 3 runs (14 atoms, 36 k-points, bands at 33 k-points): 15 to 18 s each on 4 vCPUs (AMD EPYC), summing to 51 s.", "Together these used 17 vCPU-minutes."]}}